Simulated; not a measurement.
{"material": "amorphous Zn₆₇Al₃₃ oxide", "nominal_atomic_percent": {"Al": 15.24, "O": 53.81, "Zn": 30.95}, "how_its_cells_were_made": "The learned potential PET-MAD-S 1.6 cooled 6 melts of about 102 atoms (starting temperature 3200 to 3400 K) at 69 to 75 K/ps, with its pressure corrected to DFT's, to 45% of their starting temperature, and then to 300 K in a few ps. VASP, in r²SCAN+rVV10 without spin, then relaxed each glass's atoms and volume at 0 K. Springs kept the hot anions from pairing. So fast a quench leaves more disorder than a real glass has, and the composition may really crystallise or unmix.", "cells": 6, "density": {"method": "The volume that VASP's r²SCAN+rVV10 gave after the learned potential's quench.", "known_error": "It was 4% from the measured density (root mean square) in 45 oxide glasses and dense films.", "g_per_cm3": 4.51}, "thermal_conductivity": {"method": "Calculated by the harmonic theory of Allen and Feldman, in r²SCAN+rVV10 without spin, by our plane-wave PAW DFT code. That relaxed each cell's atoms again at its volume, to 0.003 eV/Å, and found its force constants by perturbation theory, at 500 eV and Γ. They were interpolated to 4×4×4 wavevectors, with the long-ranged forces of the Born charges. A mode's diffusivity sums its couplings to the others by the heat flux, and we gave that sum's delta function a Gaussian's standard deviation of 1.1 to 1.2 meV, which is four spacings of the lower half of the modes. The modes have Bose–Einstein statistics, and the structure is frozen at every temperature. Anharmonicity, the long free paths of sound waves, any electrons' heat and a film's interfaces are left out.", "known_error": "It usually reads low, and it failed its check on films. For about 55 bulk oxide glasses at room temperature, it gave a median 0.8 of the measured value, and 0.65 to 1.1 for eight in ten. About a quarter of those were measured as diffusivities, which we multiplied by our own heat capacities. For 19 oxide and nitride films the median was 0.8 too, but that range was 0.5 to 1.6, and it predicted the changes between one laboratory's films no better than assuming none. In–Zn and In–Ga–Zn oxides read 0.45 to 0.75, and no oxide of Hf or Zr could be checked. Other temperatures are nearly unchecked, and the cold values can be much lower still, as Si₃N₄'s was at 100 K.", "numerical_tests": "In tests on three to fourteen oxide cells each, other k-points, a higher cutoff or HSE06 moved the value at 300 K by under 2%. Twice the atoms moved Al₂O₃'s by 2%, and SiO₂'s by −1 ± 8%. VASP's force constants, with our own sum, agreed within 3% in two cells.", "cautions": ["Some of these results are doubtful; see the notes after them."], "at_300_k_w_per_m_k": 0.769, "its_standard_error_over_the_cells": 0.01, "by_cell_at_300_k_w_per_m_k": {"1": 0.773, "2": 0.769, "3": 0.78, "4": 0.747, "5": 0.723, "6": 0.822}, "thermal_diffusivity_at_300_k_mm2_per_s": 0.303, "by_temperature_w_per_m_k": {"100 K": 0.439, "150 K": 0.571, "200 K": 0.661, "250 K": 0.724, "300 K": 0.769, "400 K": 0.826, "500 K": 0.858, "600 K": 0.877}, "notes_on_the_results": {"cautions": ["In cell 1, the Bragg reflections are near or over our limit for a glass, so there may be some crystalline order.", "In cell 2, some interpolated modes away from Γ are imaginary, and are left out."]}}, "minimum_thermal_conductivity": {"method": "Cahill and Pohl's formula, for comparison, with the speeds of sound from Voigt's averages of VASP's r²SCAN+rVV10 elastic constants. For those a learned potential proposed how the ions follow a strain.", "known_error": "For about 75 oxides and nitrides, the value at 300 K was a median 1.0 times the measured one, and 0.7 to 1.6 for eight in ten. Such cells' Young's moduli average about a fifth under the measured ones, so the speeds are probably a tenth low.", "longitudinal_and_transverse_speeds_km_per_s": [5.54, 2.81], "at_300_k_w_per_m_k": 1.0, "at_high_temperature_w_per_m_k": 1.2}, "thermodynamics": {"method": "Our harmonic sums over the same r²SCAN+rVV10 modes of our DFT code, at constant volume.", "known_error": "They weren't checked against measurements. They leave out anharmonicity, expansion, the glass transition and the configurational entropy.", "heat_capacity_j_per_g_k": {"100 K": 0.247, "150 K": 0.357, "200 K": 0.444, "250 K": 0.512, "300 K": 0.563, "400 K": 0.63, "500 K": 0.669, "600 K": 0.693}, "vibrational_entropy_at_300_k_j_per_k_and_mole_of_atoms": 20.3, "zero_point_energy_mev_per_atom": 70.2}, "vibrations": {"method": "Our sums over the same harmonic r²SCAN+rVV10 modes and Allen–Feldman diffusivities of our DFT code, with the cells pooled. A participation ratio is 1 where all atoms share a mode's energy equally.", "known_error": "They weren't checked against measurements. In four cells of various glasses, VASP's wavenumbers agreed within about 5 cm⁻¹ (root mean square). So small a cell describes the lowest band poorly, and overstates a localised mode's participation ratio.", "columns": ["per cent of the modes", "their mean diffusivity in mm²/s", "per cent of the conductivity at 300 K", "their mean participation ratio at Γ", "per cent of the infrared intensity at Γ, by the Born charges of every cell"], "by_wavenumber_per_cm": {"0 to 50": [1.6, 0.887, 6.2, 0.13, 0.3], "50 to 100": [9.2, 0.442, 17.8, 0.25, 1.2], "100 to 150": [11.6, 0.405, 20.3, 0.32, 1.9], "150 to 200": [9.1, 0.369, 14.0, 0.36, 2.9], "200 to 250": [7.2, 0.305, 8.9, 0.39, 3.1], "250 to 300": [6.0, 0.251, 5.8, 0.39, 3.7], "300 to 350": [6.2, 0.227, 5.2, 0.34, 5.1], "350 to 400": [6.4, 0.217, 4.7, 0.33, 6.9], "400 to 450": [5.8, 0.203, 3.8, 0.3, 8.6], "450 to 500": [5.7, 0.208, 3.5, 0.27, 9.0], "500 to 550": [5.4, 0.19, 2.8, 0.23, 8.4], "550 to 600": [5.2, 0.162, 2.1, 0.19, 7.7], "600 to 650": [4.3, 0.15, 1.4, 0.17, 6.6], "650 to 700": [3.5, 0.138, 1.0, 0.15, 6.3], "700 to 750": [3.2, 0.124, 0.7, 0.12, 7.2], "750 to 800": [3.9, 0.13, 0.8, 0.12, 8.9], "800 to 850": [3.2, 0.164, 0.7, 0.11, 7.3], "850 to 900": [2.0, 0.159, 0.4, 0.08, 3.7], "900 to 950": [0.3, 0.073, 0.0, 0.03, 0.8], "950 to 1000": [0.2, 0.032, 0.0, 0.02, 0.5]}}, "dielectric_response": {"method": "Perturbation theory in r²SCAN+rVV10 by our DFT code, on a shifted 2×2×2 mesh, with the ions' part from the harmonic modes at Γ. One soft mode can dominate that part in a cell, so these are medians over every cell.", "known_error": "These weren't themselves checked against measurements. In 356 oxide cells both constants were a median 2% above those of a method in VASP, whose static constant erred by about 25% against measured oxides. That one was 1.6 to 1.8 times too high for five of nine films with much La or Zr, and only 0.4 to 0.6 of the four highest measured constants, those of Nb₂O₅, SrTa₂O₆, LaLuO₃ and a bismuth borate.", "electronic_dielectric_constant": 3.42, "static_dielectric_constant": 11.3, "mean_born_charges_e": {"Al": 2.65, "O": -1.92, "Zn": 2.03}}, "run_times": ["r²SCAN+rVV10 relaxation, perturbation theory with a field and Allen–Feldman sums in our DFT code, 6 runs (95 to 104 atoms): 450 to 612 s each on 16 vCPUs (AMD EPYC)."]}